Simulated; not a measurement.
{"formula": "Zr4Ga3Ge", "space_group": "Pmm2", "property": "orbital make-up of the electronic states", "method": {"name": "r²SCAN, with Löwdin's projections of the states", "program": "our DFT code", "known_error": "In our tests on 61 crystals, our DFT code and VASP agreed within 0.05 eV on a centre and 1 point on a share nine times in ten, but another choice of orbitals often changes a share by 10 to 60% of itself, and typically moves a centre by 0.1 eV, or by 0.3 for an early metal's d and 0.7 for a metal's p."}, "notes": ["Our DFT code projects the states on free atoms' orbitals, made orthogonal by Löwdin's method, and our own script averages over energy, so counts and shares are approximate.", "A shell's centre is the mean energy of the middle 80% of its filled states, over all its element's atoms, and its marks are the means around their 10% and 90% points. Its count includes its share of the bonds, so a formally empty shell has one too.", "Energies are from the Fermi level, and states are counted down to −17 eV. A shell may have gaps between its marks, so its centre is a mean and needn't be a level. Weight in a distant band can pull a mark far out, and the centre too.", "Densities of states are of both spins, and are converged to about 5%, except beside narrow peaks and in dips. Those at the Fermi level are averaged over about 0.1 eV, so beside a steep edge they take in its tail.", "The rest of the states lies in shells that aren't named, such as most elements' outer s, or in no orbital, as between the atoms. Most metals' empty p shells aren't projected on, so their neighbours' counts and shares take in part of that weight."], "values": {"filled_shells": {"Zr 4d": {"electrons_per_atom": 3.0, "centre_eV": -1.68, "lower_mark_eV": -5.4, "upper_mark_eV": -0.3}, "Ga 4s": {"electrons_per_atom": 1.1, "centre_eV": -6.61, "lower_mark_eV": -9.2, "upper_mark_eV": -3.2}, "Ga 4p": {"electrons_per_atom": 2.4, "centre_eV": -2.47, "lower_mark_eV": -6.7, "upper_mark_eV": -0.8}, "Ge 4s": {"electrons_per_atom": 1.3, "centre_eV": -9.13, "lower_mark_eV": -10.6, "upper_mark_eV": -5.4}, "Ge 4p": {"electrons_per_atom": 3.0, "centre_eV": -3.14, "lower_mark_eV": -6.2, "upper_mark_eV": -1.5}}, "states_at_the_fermi_level_per_eV_per_atom": 0.48, "mean_states_per_eV_per_atom_in_ranges_from_the_fermi_level": {"−1.5 to 0 eV": 0.77, "−0.3 to 0 eV": 0.52, "0 to 0.3 eV": 0.46, "0 to 1.5 eV": 0.39}, "shares_at_the_fermi_level_percent": {"Zr 4d": 85, "Ga 4p": 10, "Ge 4p": 2, "the rest": 3}, "states_at_the_fermi_level_per_eV_per_atom_of_its_element": {"Zr 4d": 0.82, "Ga 4s": 0.005, "Ga 4p": 0.12, "Ge 4s": 0.004, "Ge 4p": 0.058}}, "structure": {"cell": {"a": 3.838, "b": 3.901, "c": 10.196}, "sites": [["Zr", "1a", 0, 0, 0], ["Zr", "1b", 0, 0.5, 0.5007], ["Zr", "1c", 0.5, 0, 0.2853], ["Zr", "1d", 0.5, 0.5, 0.7875], ["Ga", "1a", 0, 0, 0.7247], ["Ga", "1b", 0, 0.5, 0.2292], ["Ga", "1c", 0.5, 0, 0.5626], ["Ge", "1d", 0.5, 0.5, 0.0608]], "relaxed_in": "r²SCAN", "starting_structure": "a calculated one, made by putting other elements into a structure from the Materials Project or the Crystallography Open Database and relaxing it with the learned potential PET-OMat"}, "ground_state": {"method": "r²SCAN", "program": "our DFT code", "energy_above_hull_meV_per_atom": 0, "magnetic_order": "none"}, "notes_on_the_results": {"notes": ["Within 1.5 eV of the Fermi level the density of states, per eV and atom and averaged over about 0.1 eV, is highest (1.06) at the lower end of that range. Within 1.5 eV of the Fermi level it is lowest (0.26) at +0.95 eV."]}, "run_times": {"this_property": ["Our DFT code, r²SCAN single point with density of states (8 atoms, 324 k-points, 2,023-point k-mesh for the density of states): 38 s on 16 vCPUs (AMD EPYC)."]}}